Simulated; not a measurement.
{"series": "Knocking W, kicked with one shared ligand, off bare W(110), along the normal, after a modification (9 in the cell, or 10.6 per nm²)", "what_changes": "the modifier, and with it the site", "about": "These values are gathered from the members' own records, and the series may have further members that aren't given here. A pair of members is compared in the methods that have both. The methods disagree on it if two put it in opposite orders, each by more than any stated margin, and it's otherwise too close to tell if one is within that margin. Signs are counted likewise. A percentage is null where the mean size is within the margin. Agreement between methods doesn't show that they're right.", "quantities": [{"quantity": "the least kick that takes it off, in eV", "methods_and_checks": ["Molecular dynamics in r²SCAN in VASP, on few k-points, with each threshold found to within 3%. Where surfaces are compared, each has one site, chosen for its few bonds to the host, and beside a foreign atom if any is. It needn't be the easiest site. A group's atoms all get the same velocity, and the threshold for a recoil of just one of them could be quite different. A sample was searched again in other functionals. Three thresholds in r²SCAN were checked against electron-beam damage. A threshold's largest part is the energy to free an atom, which was checked by 24 elements' cohesive energies, without zero-point or spin–orbit terms. In r²SCAN those are a mean of 0.36 eV (6%) off, and the differences between elements 0.51 eV (25%), of which 94% have the right sign. The three thresholds meet the marks that were set beforehand, but those differences miss theirs, of 20%, so a comparison between elemental solids is rough."], "members": [{"member": "added F: WF from atom 50, with 11 bonds to W", "r²SCAN": 10.4}, {"member": "added H: WH from atom 35, with 14 bonds to H and W", "note": "W leaves. It probably has to squeeze past another atom.", "r²SCAN": 11.2}, {"member": "added O: WO from atom 51, with 14 bonds to O and W", "note": "W leaves. It probably has to squeeze past another atom. Its own record lists doubts.", "r²SCAN": 16.9}]}, {"quantity": "the frozen removal energy, in eV", "methods_and_checks": ["In VASP, on few k-points. The energy to take the kicked atoms far away with every atom frozen, theirs and the slab's, as single points on the r²SCAN structure. The slab and the free atoms are each neutral, and each the lowest that a few starting spins led to. The other methods start from r²SCAN's electronic states, and only rVV10 has long-range dispersion. Nothing relaxes, so it's more than a desorption energy. It can't be measured."], "members": [{"member": "added F: WF from atom 50, with 11 bonds to W", "r²SCAN": 9.82, "r²SCAN+rVV10": 10.33, "PBEsol": 10.98, "RPBE": 8.58}, {"member": "added H: WH from atom 35, with 14 bonds to H and W", "r²SCAN": 10.68, "r²SCAN+rVV10": 11.11, "PBEsol": 11.93, "RPBE": 9.69}, {"member": "added O: WO from atom 51, with 14 bonds to O and W", "note": "Its own record lists doubts.", "r²SCAN": 13.99, "r²SCAN+rVV10": 14.52, "PBEsol": 14.92, "RPBE": 12.01}], "agreement": {"margin": 0.1, "all methods": {"on_each_member's_sign": {"agree": 3, "disagree": 0}, "on_each_pair's_order": {"agree": 3, "disagree": 0}}, "r²SCAN+rVV10 against r²SCAN": {"on_each_member's_sign": {"agree": 3, "disagree": 0}, "on_each_pair's_order": {"agree": 3, "disagree": 0}, "mean_difference": 0.49, "mean_absolute_difference_as_percent_of_the_mean_size": 4.3, "mean_absolute_difference_in_changes_between_members_as_percent_of_their_mean_size": 2.4}, "PBEsol against r²SCAN": {"on_each_member's_sign": {"agree": 3, "disagree": 0}, "on_each_pair's_order": {"agree": 3, "disagree": 0}, "mean_difference": 1.11, "mean_absolute_difference_as_percent_of_the_mean_size": 9.7, "mean_absolute_difference_in_changes_between_members_as_percent_of_their_mean_size": 7.7}, "RPBE against r²SCAN": {"on_each_member's_sign": {"agree": 3, "disagree": 0}, "on_each_pair's_order": {"agree": 3, "disagree": 0}, "mean_difference": -1.4, "mean_absolute_difference_as_percent_of_the_mean_size": 12.2, "mean_absolute_difference_in_changes_between_members_as_percent_of_their_mean_size": 23.7}}}]}